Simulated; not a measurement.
{"formula": "Ag2CO3", "space_group": "P2_1/m", "property": "core-level binding energy in X-ray photoemission", "of": {"line": "O 1s"}, "method": {"name": "HSE06 without the valence electrons' spin–orbit coupling, with a core electron taken out of one atom in a supercell of 72 atoms, and the valence electrons relaxed (ΔSCF)", "program": "dft", "known_error": "In our tests without moments, this calculation in HSE06 missed 25 measured lines of B to Ti by 0.45 eV on average, mostly on the low side."}, "notes": ["The hole leaves the supercell charged. The DFT code adds 0.51 eV for its periodic images, with the electrons' permittivity of 3.8 to 4.5 that it gives in r²SCAN.", "Counted from the valence band's top, an energy tells as much of that top as of the atom's charge, and a spectrum that is counted from the Fermi level would lie higher.", "The sites of O are numbered as the structure lists them, and a value without a site is the mean over its atoms.", "The energies are the calculation's own, with no measured line to set their scale. In the supercell, the DFT code's search for a lower state of the electrons was off. Satellites, vibrations and surfaces are left out.", "The remaining notes are on the crystal's structure and ground state.", "r²SCAN puts Cu's and Ag's filled d levels too high, so such a compound's gap is typically 0.8 to 1.5 eV too narrow, and can close."], "structure": {"cell": {"a": 3.181, "b": 9.642, "c": 4.904, "beta": 93.62}, "sites": [["Ag", "4f", 0.236, 0.0716, 0.2007], ["C", "2e", 0.797, 0.25, 0.7148], ["O", "2e", 0.9738, 0.25, 0.9603], ["O", "4f", 0.2906, 0.6348, 0.4068]], "relaxed_in": "r²SCAN", "starting_structure": "a measured one from the Crystallography Open Database"}, "values": {"binding_energy_from_the_valence_band_top_eV": 529.44, "binding_energy_from_the_valence_band_top_by_site_eV": {"O1": 529.58, "O2": 529.37}, "counted_from": "the valence band's top"}, "ground_state": {"method": "r²SCAN", "program": "dft", "energy_above_hull_meV_per_atom": 0, "magnetic_order": "none"}, "notes_on_the_results": {"notes": ["The same calculation in plain r²SCAN gives a mean of 530.91 eV. Part of that difference is the core's own, and alike in all of the element's crystals."]}, "run_times": {"this_property": ["HSE06 single point (12 atoms, 56 k-points): 27 s on 16 vCPUs (AMD EPYC).", "r²SCAN DFPT permittivity and Born charges with their ground state (12 atoms, 210 k-points, 480-point k-mesh for the field's response in a reduced basis): 2.5 min on 16 vCPUs (AMD EPYC).", "pydefect, image-charge correction: 2 s on 4 vCPUs (AMD EPYC).", "HSE06 ΔSCF core-level binding energy from a ground state and a spin-polarised core-hole run, 2 runs (72 atoms, 12 k-points): 28 to 63 min each on 32 vCPUs.", "r²SCAN single point (12 atoms, 72 k-points): 12 s on 4 vCPUs (Intel Xeon).", "r²SCAN ΔSCF core-level binding energy from a ground state and a spin-polarised core-hole run, 2 runs (72 atoms, 12 k-points): 74 s to 1.7 min each on 16 vCPUs (AMD EPYC).", "Together these used 50 vCPU-hours."]}}